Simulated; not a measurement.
{"formula": "MgFeSiO4", "space_group": "Pnma", "property": "lattice thermal conductivity", "of": {"temperature_K": 600}, "method": {"name": "the phonons' Boltzmann equation with three-phonon, four-phonon and isotope scattering but none by spins, and wave-like tunnelling between branches, on forces from r²SCAN+U", "program": "The DFT code, phono3py 4.13 and FourPhonon 1.3, with our own scripts for the force constants", "known_error": "In our test of r²SCAN near 300 K on 44 crystals that are bonded in three dimensions, it lay typically 13% above single crystals' measured values and 50% above polycrystals', and one in ten was off by a factor of 2. None of those was a metal or a magnet, or held hydrogen."}, "notes": ["The crystal is taken as perfectly ordered, and any mixing of its elements on one kind of site, as in a solid solution, would usually lower the conductivity, and greatly if their masses differ widely.", "The conductivity is a mean over directions, for the perfect lattice as it is at 0 K, whether or not that survives to this temperature.", "The force constants were fitted to the forces in 50 randomly displaced supercells, with Born charges found by perturbation theory with PBEsol+U, on the crystal as relaxed in that, with a U of 3.5 eV on Fe.", "The forces are those of the antiferromagnetic state that was calculated, at 0 K. Heat that the spins carry is left out, and so is their scattering of phonons. That scattering would lower the lattice's part, above all where the spins are disordered. In our test at 300 K, MnF₂, MnO and MnTe, and NiO and Fe₂O₃ with a U, came out at 0.7 to 1.4 times their measured conductivities, but Cr₂O₃ at 3.4 times.", "The strongest bonds set the cubic forces' share, which says little of a loosely held atom.", "The carriers' medians are weighted by the heat that each mode carries, and that of the free path needn't be the product of the other two. These medians follow whichever modes still carry the heat, so more scattering can raise them.", "The carriers' speed along a direction is only its part that way, and the figures that name no direction are of the mean.", "Branches are counted from the lowest at each wavevector.", "The phonons' mesh has 189 wavevectors, and a listed mode's share of the heat is that of all its equivalent wavevectors together. The modes nearest Γ also stand for the longer waves that the mesh misses, so their shares, and those of the lowest frequencies, depend on the mesh.", "Tunnelling between branches is in the conductivity, and is left out of the shares of the heat and of the medians.", "An element's sites are numbered in the order in which the structure lists them.", "The heat capacity and the diffusivity too are the vibrations' alone.", "Wavevectors q are in the reciprocal axes of the conventional cell.", "The remaining notes are on the crystal's structure and ground state.", "In our tests on oxides, the gap in r²SCAN with a U missed measured ones by 0.5 eV on average, and was about as often too wide as too narrow.", "r²SCAN+U can choose the wrong magnetic order, or give one to a crystal that really has none."], "structure": {"cell": {"a": 10.376, "b": 6.074, "c": 4.76}, "sites": [["Mg", "4a", 0, 0, 0], ["Fe", "4c", 0.2212, 0.25, 0.4816], ["Si", "4c", 0.4071, 0.25, 0.9251], ["O", "4c", 0.0501, 0.25, 0.7288], ["O", "4c", 0.4138, 0.25, 0.2637], ["O", "8d", 0.1613, 0.5345, 0.2798]], "relaxed_in": "r²SCAN+U (U = 2.5 eV on Fe)", "starting_structure": "a calculated one from the Materials Project"}, "values": {"conductivity_W_per_m_K": 3.6, "conductivity_by_axis_W_per_m_K": {"a": 2.1, "b": 4.5, "c": 4.3}, "isotopically_pure_conductivity_W_per_m_K": 3.7, "conductivity_in_100_nm_grains_W_per_m_K": 3.2, "conductivity_by_axis_within_one_100_nm_grain_W_per_m_K": {"a": 1.9, "b": 4.0, "c": 3.8}, "frequency_below_which_heat_is_carried_in_100_nm_grains_cm-1": {"50%": 106, "90%": 339}, "percent_of_heat_by_the_lowest_three_branches_in_100_nm_grains": 55, "lattice_thermal_diffusivity_mm2_per_s": 1.1, "isochoric_heat_capacity_MJ_per_m3_K": 3.45, "heat_carriers": {"median_free_path_nm": 8.3, "median_speed_km_per_s": 3.8, "median_lifetime_ps": 2.1, "percent_of_heat_capacity_that_carries_half_the_heat": 1.1}, "heat_carriers_along_the_best_direction": {"median_speed_km_per_s": 3.0, "median_lifetime_ps": 2.0, "percent_of_heat_capacity_that_carries_half_the_heat": 0.89}, "heat_carriers_along_the_worst_direction": {"median_speed_km_per_s": 2.6, "median_lifetime_ps": 2.7, "percent_of_heat_capacity_that_carries_half_the_heat": 0.34}, "frequency_below_which_heat_is_carried_cm-1": {"50%": 96, "90%": 296}, "percent_of_heat_by_frequency_cm-1": {"0 to 100": 52, "100 to 200": 32, "200 to 300": 7, "300 to 400": 3, "400 to 500": 1, "500 to 600": 1, "over 600": 5}, "percent_of_heat_by_branch": {"1": 19, "2": 27, "3": 15, "4": 8, "5": 6, "6": 1, "7 to 84": 25}, "modes_that_carry_the_most_heat": [{"branch": 2, "at": "q = (0, 1/7, 1/9)", "equivalent_wavevectors": 4, "frequency_cm-1": 54, "speed_km_per_s": 4.7, "lifetime_ps": 15, "percent_of_heat": 4.9}, {"branch": 3, "at": "q = (0, 1/7, 0)", "equivalent_wavevectors": 2, "frequency_cm-1": 64, "speed_km_per_s": 7.9, "lifetime_ps": 7.6, "percent_of_heat": 3.7}, {"branch": 2, "at": "q = (1/3, 0, 1/9)", "equivalent_wavevectors": 4, "frequency_cm-1": 56, "speed_km_per_s": 4.1, "lifetime_ps": 11, "percent_of_heat": 3.3}, {"branch": 3, "at": "q = (0, 0, 1/9)", "equivalent_wavevectors": 2, "frequency_cm-1": 67, "speed_km_per_s": 8.3, "lifetime_ps": 5.1, "percent_of_heat": 2.7}, {"branch": 3, "at": "q = (0, 1/7, 1/9)", "equivalent_wavevectors": 4, "frequency_cm-1": 88, "speed_km_per_s": 7.5, "lifetime_ps": 3.0, "percent_of_heat": 2.5}, {"branch": 2, "at": "q = (1/3, 1/7, 1/9)", "equivalent_wavevectors": 8, "frequency_cm-1": 66, "speed_km_per_s": 4.4, "lifetime_ps": 4.0, "percent_of_heat": 2.4}, {"branch": 1, "at": "q = (1/3, 1/7, 1/9)", "equivalent_wavevectors": 8, "frequency_cm-1": 61, "speed_km_per_s": 3.8, "lifetime_ps": 5.3, "percent_of_heat": 2.3}, {"branch": 1, "at": "q = (1/3, 1/7, 0)", "equivalent_wavevectors": 4, "frequency_cm-1": 53, "speed_km_per_s": 4.0, "lifetime_ps": 6.7, "percent_of_heat": 1.9}], "heat_capacity_weighted_anharmonic_linewidth_percent_of_frequency": 3.8, "cubic_forces_at_classical_thermal_displacements_percent_of_harmonic": 20, "four_phonon_percent_of_heat_carrying_phonons_scattering": 14, "tunnelling_percent_of_conductivity": 21}, "ground_state": {"method": "r²SCAN+U", "program": "dft", "energy_above_hull_meV_per_atom": 0, "magnetic_order": "antiferromagnetic"}, "notes_on_the_results": {"notes": ["The conductivity would be 15% higher without four-phonon scattering, and unchanged in the relaxation-time approximation.", "Our own correction for the longest sound waves, which phono3py's mesh samples poorly, gives 10% of the conductivity.", "The grains' walls are taken to scatter every phonon. The conductivity in grains includes 0.75 W/(m K) of tunnelling, which was calculated again with the walls' scattering added to the modes' widths. The values by axis within one grain include tunnelling.", "Tunnelling isn't calculated again for the mean values without four-phonon scattering and with one isotope of each element, but is held at 0.75 W/(m K).", "By the fitted force constants, the lowest optical mode at Γ is 60 cm⁻¹, moving the atoms mostly along b, with 46% of its kinetic energy on O (29% on O3 and 10% on O1), 20% on Si, 18% on Mg and 16% on Fe; and the lowest mode of the waves that double the cell, at q = (1/2, 0, 0), is 41 cm⁻¹, moving the atoms mostly along b, with 41% of its kinetic energy on O (23% on O3), 26% on Fe, 18% on Si and 15% on Mg. A mode can be low because its atoms are heavy, so these shares needn't show which atom is held most loosely.", "A separate calculation of its harmonic spectrum, by frozen waves, found no imaginary mode at its own wavevectors."]}, "run_times": {"this_property": ["Drawing of randomly displaced supercells: 2 s on 4 vCPUs (AMD EPYC).", "r²SCAN+U single point, 54 runs (spin-polarised): from 30 s (112 atoms, 2 k-points) to 2.5 min (140 atoms, 6 k-points) on 16 vCPUs, summing to 59 min.", "PBEsol+U single point, 3 runs (28 atoms, spin-polarised): from 36 s (36 k-points) to 6.1 min (120 k-points) on 4 vCPUs, summing to 7.7 min.", "PBEsol+U search for the lowest filling of the orbitals (28 atoms, 8 k-points, spin-polarised, light settings): 33 s on 4 vCPUs (Intel Xeon 6975P-C).", "PBEsol+U relaxation (28 atoms, 36 k-points, spin-polarised, 5 steps): 48 s on 4 vCPUs (Intel Xeon 6975P-C).", "PBEsol+U single point with band energies (28 atoms, 120 k-points, bands at 72 k-points, spin-polarised): 5 s on one H100 GPU.", "PBEsol+U single point with band energies (28 atoms, 120 k-points, bands at 15 k-points, spin-polarised): 1.9 min on 4 vCPUs (Intel Xeon Platinum 8488C).", "PBEsol+U DFPT permittivity and Born charges with their ground state (28 atoms, 48 k-points, 192-point k-mesh for the field's response in a reduced basis, spin-polarised): 4.3 min on 16 vCPUs (AMD EPYC).", "phono3py and FourPhonon, phonon Boltzmann transport with three-phonon scattering and randomly sampled four-phonon processes, after a fit of force constants to given forces (28 atoms, 189 three-phonon q-points): 4.9 min on 16 vCPUs (AMD EPYC).", "Together these used 19 vCPU-hours and 5 s of an H100."]}}